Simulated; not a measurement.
{"formula": "Ba8Zn2In3", "space_group": "P2/m", "property": "altermagnetism and spin splitting", "method": {"name": "r²SCAN", "program": "dft", "known_error": "Its classing of a given order agreed with a second analysis for all 137 antiferromagnets in our tests, so it is as sure as the calculated order and structure."}, "notes": ["These values belong to the calculated collinear order, which may well not be the real one, and another order would have others."], "caution": "The crystal's structure or ground state is in some doubt; see the notes after the results.", "structure": {"cell": {"a": 9.408, "b": 6.05, "c": 10.378, "beta": 114.44}, "sites": [["Ba", "2m", 0.259, 0, 0.8429], ["Ba", "2m", 0.3635, 0, 0.2828], ["Ba", "2n", 0.0609, 0.5, 0.1973], ["Ba", "2n", 0.2893, 0.5, 0.6135], ["Zn", "2m", 0.1094, 0, 0.4613], ["In", "1a", 0, 0, 0], ["In", "2n", 0.3736, 0.5, 0.0538]], "relaxed_in": "r²SCAN", "starting_structure": "a calculated one from the Alexandria database"}, "values": {"is_altermagnet": false, "largest_spin_moment_within_a_sphere_μB": 0.06}, "ground_state": {"method": "r²SCAN", "program": "dft", "energy_above_hull_meV_per_atom": 83, "magnetic_order": "antiferromagnetic"}, "notes_on_the_results": {"notes": ["In the calculated order, spins are opposed in all of the Ba4–Ba4 pairs at 4.96 Å and in none at 5.39 Å. An element's sites are numbered as they come in the structure. The real crystal's pattern can be another.", "It isn't an altermagnet, since a translation takes one spin's atoms to the other's, which makes the two spins' bands the same at every k-point. None of the orders that were searched is one.", "The remaining notes are on the crystal's structure and ground state.", "The crystal's relaxation began in space group Cmmm with 13 atoms in the primitive cell, and didn't keep that symmetry.", "DFT often gives a metal weak moments that the real one lacks, so this one's may not be real.", "Against the structure on which the magnetic orders were first compared, the lowest one's relaxation strains the crystal by up to 2.2% and shifts atoms by up to 1.14 Å."]}}